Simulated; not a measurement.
{"material": "AlN with La on 25% of the cation sites, with the dopants confined to every second basal plane, stress-free", "series": ["AlN with 12 La on cation sites, in a cell of 48 formula units, stress-free: the dopants' arrangement changes", "AlN with 12 X on cation sites, in a cell of 48 formula units, with the dopants confined to every second basal plane, stress-free: the element X changes", "AlN with n La on cation sites, in a cell of 48 formula units, with the dopants confined to every second basal plane, stress-free: the number n changes"], "method": "Plane-wave PAW DFT in our DFT code, with static nuclei, in a neutral periodic cell of 48 formula units, Al36La12N48. Structures were searched with the learned potential PET-MAD, which also proposed the steps, and relaxed on r²SCAN+rVV10's forces at the k-point (¼, ¼, ¼). Values in r²SCAN, PBEsol and LDA are each relaxed again in that functional, on its own lattice, and HSE06's are single points on the r²SCAN+rVV10 structures. Energies, gaps and charges are taken on four k-points that include Γ, after a search for lower electronic states, which also tries spin in the main method, and in the others if the gap is narrow. A gap is between the last filled and the first empty level there, a defect's included. The smooth cutoff is centred at 570 eV, or 510 eV in HSE06. The cell's size and c/a are free, and it keeps its hexagonal shape. Coordinations are Hoppe's effective ones, with their weighted bond lengths. The dopants' and vacancies' sites aren't searched again in the reversed state, so it can differ in energy.", "known_errors": ["The checks against measurements give mean differences, for r²SCAN+rVV10 unless another method is named. Our marks were set beforehand. A value's is in brackets, and changes between compositions or stresses have to be within 50% of their size, with 80% going the right way.", "The polarisation, against the remanent one of AlScN, AlBN, AlYN, AlGdN, GaScN and ZnMgO films: 7% off on 15 values (mark 10%); the changes are 37% off; 6 of 6 go the right way. This met our marks.", "The steepest slope of a uniform reversal's energy against its polarisation, in stress-free cells, against alloy films' coercive fields: 4.0 times as large on 9 values (mark 50%). This missed our marks. In clamped AlScN it's 6 times. Films switch by nuclei and moving walls.", "That slope's relative changes, against those of coercive fields: the changes are 39% off; 12 of 14 go the right way. This met our marks.", "Barriers have no measured values. Other dopants weren't checked, nor the effects of vacancies.", "VASP's r²SCAN+rVV10 differs by 1% on 6 barriers (of 228 meV per formula unit on average).", "In undoped crystals, on 24 barriers (of 409 meV per formula unit on average), the differences from the RPA are 3% for r²SCAN+rVV10, 4% for r²SCAN, 8% for PBEsol, 4% for LDA and 2% for HSE06.", "The free path is searched twice, the second time harder, and the lower sound one is kept. ", "Our DFT code warns that the Berry phases' mesh is coarse, but 2×2×4 k-points changed 7 polarisations by 0.2% at most.", "Another quasi-random arrangement of the dopants changed 12 uniform barriers by 4% on average, and 19 meV per formula unit at most."], "starting_state": {"r²SCAN+rVV10": {"a_A": 3.306, "c_A": 5.388, "c_over_a": 1.63, "mean_u": 0.3788, "least_and_most_buckling_of_a_column_A": [0.21, 0.91], "volume_per_cation_site_A3": 25.5, "by_element": {"Al": {"coordination": 3.8, "bond_A": 1.934, "bader_charge_e": 2.47}, "La": {"coordination": 3.9, "bond_A": 2.297, "bader_charge_e": 1.76}, "N": {"coordination": 3.3, "bond_A": 1.958, "bader_charge_e": -2.29}}}, "gap_eV": {"r²SCAN+rVV10": 1.95, "HSE06": 2.69}}, "uniform_reversal": {"by the layered hexagonal structure": {"motion": "Each buckled layer flattens, and buckles the other way.", "no_band_to_a_reversed_state": "In r²SCAN+rVV10 the reversed state had 1 of its 24 columns turn back. It ended with a mean buckling of 0.64 Å the reversed way, 0 columns flat, and its atoms 0.24 Å rms sideways from their sites."}}, "run_times": ["one route's r²SCAN+rVV10 relaxations and elastic bands in our DFT code, with starts and steps from PET-MAD (96 atoms): 807 s on 8 vCPUs (Intel Xeon).", "r²SCAN+rVV10 single points in our DFT code, with a search for lower electronic states and Bader charges (96 atoms): 769 s on 8 vCPUs (Intel Xeon).", "the phases, bands and saddle relaxed again in r²SCAN, in our DFT code, with steps from PET-MAD (96 atoms): 96 s on 8 vCPUs (Intel Xeon).", "r²SCAN single points in our DFT code, with a search for lower electronic states (96 atoms): 55 s on 8 vCPUs (Intel Xeon).", "the phases, bands and saddle relaxed again in PBEsol, in our DFT code, with steps from PET-MAD (96 atoms): 104 s on 8 vCPUs (AMD EPYC).", "PBEsol single points in our DFT code, with a search for lower electronic states (96 atoms): 74 s on 8 vCPUs (Intel Xeon).", "the phases, bands and saddle relaxed again in LDA, in our DFT code, with steps from PET-MAD (96 atoms): 100 s on 8 vCPUs (AMD EPYC).", "LDA single points in our DFT code, with a search for lower electronic states (96 atoms): 62 s on 8 vCPUs (Intel Xeon).", "HSE06 single points in our DFT code, with a search for lower electronic states (96 atoms): 424 s on 16 vCPUs (Intel Xeon)."]}